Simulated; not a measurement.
{"formula": "Pd5Au4Zn", "space_group": "P4/mmm", "property": "relaxed structure and formation energy", "method": {"name": "r²SCAN", "program": "dft", "known_error": "On alloys and other crystals with few anions or none in our tests, it missed measured formation enthalpies by 0.05 eV per atom and volumes by 1.5% on average. Its competing phases and elements may have used any of our builds. Put on one zero, their energies agreed within 0.13 meV per atom in nine of ten, but about one magnetic run in fifty ended in another state."}, "notes": ["A learned potential took the relaxation's first steps, and DFT finished it. No distortion of lower symmetry was looked for, except any that an order of spins or orbitals brings, so the crystal may be unstable against one.", "The values with spin–orbit coupling rest on a further run, with no atom moved. All the others leave it out.", "The hull is built from a list of measured and predicted phases of these elements, in the same method. Most of those were relaxed by a learned potential and then loosely by DFT, which in a few left the potential's cell as it was.", "In our tests the cohesive energies of 22 transition metals missed by 0.4 eV per atom on average, and a compound carries its elements' errors in proportion.", "The states at the Fermi level are averaged over about 0.1 eV.", "A label such as Pd1 counts that element's sites, in the structure's order.", "The formation energy is relative to fcc Pd (ferromagnetic in r²SCAN, unlike the real metal; the moments lower that metal by about 10 meV per Pd atom), fcc Au and hcp Zn.", "Our list of phases has no other structure of this formula, so none was compared."], "structure": {"cell": {"a": 2.9, "c": 18.695}, "sites": [["Pd", "1a", 0, 0, 0], ["Pd", "2g", 0, 0, 0.2071], ["Pd", "2g", 0, 0, 0.4159], ["Au", "2h", 0.5, 0.5, 0.1035], ["Au", "2h", 0.5, 0.5, 0.31], ["Zn", "1d", 0.5, 0.5, 0.5]], "relaxed_in": "r²SCAN", "before_relaxation": {"source": "a calculated one from the Alexandria database", "space_group": "P4/mmm", "cell": {"a": 2.904, "c": 19.211}, "sites": [["Pd", "1a", 0, 0, 0], ["Pd", "2g", 0, 0, 0.2071], ["Pd", "2g", 0, 0, 0.4153], ["Au", "2h", 0.5, 0.5, 0.1035], ["Au", "2h", 0.5, 0.5, 0.31], ["Zn", "1d", 0.5, 0.5, 0.5]]}}, "values": {"formation_energy_eV_per_atom": -0.218, "energy_above_hull_meV_per_atom": 9, "cohesive_energy_eV_per_atom": 3.78, "band_gap_eV": 0.0, "states_at_fermi_level_per_eV_per_atom": 0.4, "unenhanced_sommerfeld_coefficient_mJ_per_K2_per_mol_of_atoms": 0.94, "density_g_per_cm3": 14.63, "volume_Å3_per_atom": 15.73, "magnetic_order": "none", "formation_energy_with_spin_orbit_eV_per_atom": -0.224, "band_gap_with_spin_orbit_eV": 0.0, "states_at_fermi_level_with_spin_orbit_per_eV_per_atom": 0.42, "dimensions_of_bonding": 3, "is_polar": false, "nearest_neighbours_Å": {"Pd–Zn": 2.58, "Pd–Au": 2.81}, "neighbours": {"Pd1": "8 Au at 2.82 Å and 4 Pd at 2.90 Å [cuboctahedron]", "Pd2": "8 Au (4 at 2.81 and 4 at 2.82 Å) and 4 Pd at 2.90 Å [cuboctahedron]", "Pd3": "4 Zn at 2.58 Å, 4 Au at 2.85 Å and 4 Pd at 2.90 Å", "Au1": "8 Pd at 2.82 Å and 4 Au at 2.90 Å [cuboctahedron]", "Au2": "8 Pd (4 at 2.81 and 4 at 2.85 Å) and 4 Au at 2.90 Å [cuboctahedron]", "Zn": "8 Pd at 2.58 Å and 4 Zn at 2.90 Å [distorted cuboctahedron]"}, "shortest_distances_of_other_pairs_Å": {"Au–Zn": 3.55}, "lowest_mixture_of_other_formulas": [{"formula": "PdAu", "space_group": "I4_1/amd", "share_of_atoms": 0.6, "formation_energy_eV_per_atom": -0.111, "structure_is_from": "our own calculations"}, {"formula": "Pd2AuZn", "space_group": "P4/mmm", "share_of_atoms": 0.4, "formation_energy_eV_per_atom": -0.401, "structure_is_from": "Alexandria"}], "energy_above_that_mixture_meV_per_atom": 9}, "notes_on_the_results": {"notes": ["The relaxed crystal is itself among the listed phases, one from Alexandria.", "No lower state came from starting with parallel or opposed spins."]}, "run_times": {"relaxation_and_ground_state": ["The learned potential PET-MAD, first guess at the structure, which DFT may not use (10 atoms): 13 s on 4 vCPUs (AMD EPYC).", "r²SCAN single point, 12 runs: from 12 s (10 atoms, 288 k-points, light settings) to 38 s (20 atoms, 98 k-points, spin-polarised, light settings) on 4 vCPUs (AMD EPYC), summing to 3.9 min.", "r²SCAN single point, 3 runs (20 atoms, spin-polarised, light settings): from 12 s (121 k-points) to 17 s (100 k-points) on 16 vCPUs (AMD EPYC), summing to 42 s.", "r²SCAN relaxation (10 atoms, 242 k-points, 5 steps): 26 s on 4 vCPUs (AMD EPYC).", "r²SCAN single point with band energies (10 atoms, 392 k-points, bands at 155 k-points): 11 s on 16 vCPUs (AMD EPYC).", "r²SCAN single point with density of states (10 atoms, 162 k-points, 1,296-point k-mesh for the density of states): 32 s on 4 vCPUs (AMD EPYC).", "r²SCAN+SOC single point with density of states (10 atoms, 162 k-points, 1,296-point k-mesh for the density of states): 28 s on 16 vCPUs (AMD EPYC).", "Together these used 42 vCPU-minutes."]}}